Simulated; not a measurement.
{"formula": "YPSe3S", "space_group": "P-1", "property": "Bader charges", "method": {"name": "r²SCAN+rVV10, with Bader's analysis of the density", "program": "our DFT code", "known_error": "In our tests on over 100 crystals, our DFT code's and VASP's mean charges of an element differed by 0.01 e in the median, and by about 0.3 e at most, in perchlorates, where our DFT code's match a calculation with all the electrons."}, "notes": ["Sites are numbered by element in the order of the structure's list, and are given only where an element's atoms differ by 0.05 e or more.", "A Bader charge is not an oxidation state: in a salt it's usually smaller, and in an alloy it also counts how the atoms share the space.", "Our own script averages the atoms' charges, and gives any maximum of the density on a bond between two like atoms of a non-metal or metalloid to those atoms.", "The remaining notes are on the crystal's structure and ground state.", "The gap in r²SCAN+rVV10 is typically 20 to 30% too narrow, by our tests."], "caution": "The crystal's structure or ground state is in some doubt; see the notes after the results.", "values": {"mean_charges_e": {"Y": 1.98, "P": 0.74, "Se": -0.6, "S": -0.91}, "charges_of_unlike_sites_e": {"Se1": -0.65, "Se2": -0.66, "Se3": -0.5}, "mean_basin_volumes_Å3": {"Y": 15.2, "P": 13.6, "Se": 33.8, "S": 29.0}}, "structure": {"cell": {"a": 6.664, "b": 6.819, "c": 7.162, "alpha": 84.92, "beta": 88.39, "gamma": 80.21}, "sites": [["Y", "2i", 0.2122, 0.1963, 0.0662], ["P", "2i", 0.3076, 0.7704, 0.7986], ["Se", "2i", 0.0753, 0.0421, 0.7341], ["Se", "2i", 0.1225, 0.533, 0.7679], ["Se", "2i", 0.4276, 0.2614, 0.3846], ["S", "2i", 0.3949, 0.7772, 0.0727]], "relaxed_in": "r²SCAN+rVV10", "starting_structure": "a calculated one from the Open Quantum Materials Database"}, "ground_state": {"method": "r²SCAN+rVV10", "program": "our DFT code", "energy_above_hull_meV_per_atom": 15, "magnetic_order": "none"}, "notes_on_the_results": {"notes": ["The remaining notes are on the crystal's structure and ground state.", "Another structure of this formula, one from OQMD in space group P-1 too but with its atoms arranged differently, lies 13 meV per atom below the crystal."]}, "run_times": {"this_property": ["Our DFT code, r²SCAN+rVV10 single point with Bader charges (12 atoms, 140 k-points): 19 s on 16 vCPUs (AMD EPYC)."]}}